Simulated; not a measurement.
{"formula": "Cu0.875Ag0.125AlSe2", "space_group": "I-42d", "property": "random alloy", "of": {"alloy": "Cu1-xAgxAlSe2", "x": 0.125}, "method": {"name": "r²SCAN on a special quasirandom cell of 96 atoms, at 0 K and without the entropy of mixing; the gap is HSE06's without spin–orbit coupling, self-consistent on one k-point, plus what a dense mesh adds in the end members, and with degenerate band edges averaged", "program": "The DFT code, and icet 4.0 for the arrangement", "known_error": "In our tests on 14 alloys of tetrahedral semiconductors, the gap (with spin–orbit coupling, where that was calculated) was on average 0.2 eV narrower than the measured one (mostly at low temperature); and six alloys' interaction parameters lay on average 0.03 eV from those fitted to phase diagrams, usually above."}, "notes": ["The gap with spin–orbit coupling is HSE06's, less the 0.02 eV that the coupling takes from the end members' gaps in r²SCAN, in proportion.", "In our tests two codes' mixing energies differed by up to 1.3 meV per atom, which here would be 0.05 eV in the interaction parameter.", "The cell holds only 3 Ag atoms, so it is a rough stand-in for a random alloy, above all for the bowing.", "The distances are means over each shared site's 4 nearest atoms.", "The formation energy is relative to fcc Cu, fcc Ag, fcc Al and trigonal Se."], "structure": {"cell": {"a": 5.636, "c": 11.064}, "sites": [[{"Cu": 0.875, "Ag": 0.125}, "4a", 0, 0, 0], ["Al", "4b", 0, 0, 0.5], ["Se", "8d", 0.2569, 0.25, 0.125]], "relaxed_in": "r²SCAN", "starting_structure": "one between the relaxed CuAlSe2 and AgAlSe2, both begun in the structure of CuAlSe2, which is a measured one from the Crystallography Open Database"}, "values": {"band_gap_eV": 2.25, "band_gap_with_spin_orbit_eV": 2.23, "gap_type": "direct", "valence_top_at": "Γ", "conduction_bottom_at": "Γ", "bowing_at_this_x_eV": 0.32, "end_members_gaps_in_this_structure_eV": {"CuAlSe2": 2.28, "AgAlSe2": 2.31}, "mixing_energy_meV_per_atom": 4.7, "interaction_parameter_eV_per_shared_site": 0.171, "formation_energy_eV_per_atom": -0.747, "density_g_per_cm3": 4.8, "volume_Å3_per_atom": 21.97, "volume_above_vegards_law_percent": -0.1, "mean_nearest_neighbour_distances_Å": {"Cu–Se": 2.43, "Ag–Se": 2.6}}, "ground_state": {"method": "r²SCAN", "program": "dft", "energy_above_hull_meV_per_atom": 5}, "notes_on_the_results": {"notes": ["The structure is the supercell's average, in CuAlSe2's symmetry, and the atoms lie up to 0.22 Å from its sites. A learned potential took the relaxation's first steps, and DFT finished it."]}, "run_times": {"this_property": ["r²SCAN single point, 2 runs (8 atoms): 6 s (245 k-points) and 9 s (75 k-points, spin-polarised) on 4 vCPUs.", "r²SCAN relaxation (8 atoms, 75 k-points, 4 steps): 11 s on 4 vCPUs (Intel Xeon Platinum 8488C).", "r²SCAN single point with band energies, 2 runs (8 atoms, 75 k-points): 7 s (bands at 38 k-points) and 8 s (bands at 11 k-points) on 4 vCPUs.", "The learned potential PET-MAD, first guess at the structure, which DFT may not use (8 atoms): 11 s on 4 vCPUs (AMD EPYC).", "r²SCAN single point, 5 runs (8 atoms): from 13 s (75 k-points, spin-polarised) to 15 s (96 k-points) on 4 vCPUs (AMD EPYC), summing to 69 s.", "r²SCAN relaxation, 2 runs (8 atoms): 11 s (32 k-points, 5 steps) and 13 s (75 k-points, 4 steps) on 4 vCPUs (AMD EPYC).", "r²SCAN relaxation (96 atoms, 2×2×2 k-mesh, 4 steps): 2.3 min on 16 vCPUs (AMD EPYC).", "r²SCAN single point with band energies, 4 runs (8 atoms): from 9 s (75 k-points, bands at 3 k-points) to 16 s (75 k-points, bands at 49 k-points) on 4 vCPUs (AMD EPYC), summing to 43 s.", "r²SCAN single point with band energies (96 atoms, 1 k-point, bands at 1 k-point): 28 s on 16 vCPUs (AMD EPYC).", "The learned potential PET-MAD, relaxations of the shaken end members, with the choice of their supercell (96 atoms): 63 s on 4 vCPUs (AMD EPYC).", "HSE06 single point with band energies, 4 runs (8 atoms, bands at 4 k-points): from 19 s (12 k-points) to 30 s (5×5×5 k-mesh) on 16 vCPUs (AMD EPYC), summing to 95 s.", "icet and the learned potential PET-MAD, search for a special quasirandom structure, and its relaxation to start DFT from (96 atoms): 59 s on 4 vCPUs (AMD EPYC).", "r²SCAN+SOC single point with band energies, 2 runs (8 atoms, 12 k-points, bands at 4 k-points): 22 to 23 s each on 4 vCPUs (AMD EPYC).", "HSE06 single point with unfolded bands (96 atoms, 1 k-point, bands at 1 k-point): 24 min on 32 vCPUs (AMD EPYC).", "Together these used 14 vCPU-hours.", "Its runs, timed or not, include those on its pure end members."]}}